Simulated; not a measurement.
{"formula": "C2H13B11KNO", "space_group": "C2/m", "property": "effective masses", "method": {"name": "r²SCAN+rVV10 without spin–orbit coupling or phonons, as the bare bands' conductivity masses, averaged over each edge's carriers at 300 K", "program": "The DFT code and BoltzTraP2 26.3.1"}, "notes": ["A carrier's mass is the harmonic mean over directions.", "The distance to the next band is the least at one k-point, among the states within 0.1 eV of the edge.", "A density-of-states mass gives the effective density of states at 300 K, and can lie under the conductivity mass where a band isn't parabolic.", "Values are capped at 50 mₑ. A heavier mass is only rough, and the interpolation's noise can make it far too light.", "Coordinates of k are in the reciprocal axes of the conventional cell.", "The remaining notes are on the crystal's structure and ground state.", "The gap in r²SCAN+rVV10 is typically 20 to 30% too narrow, by our tests."], "caution": "Some of these results are doubtful; see the notes after them.", "structure": {"cell": {"a": 10.753, "b": 8.984, "c": 11.655, "beta": 102.14}, "sites": [["K", "4i", 0.2378, 0, 0.1537], ["B", "4i", 0.0609, 0, 0.7235], ["B", "4i", 0.1418, 0, 0.8728], ["B", "4i", 0.3801, 0, 0.8014], ["B", "8j", 0.1467, 0.16, 0.7853], ["B", "8j", 0.1547, 0.0995, 0.6425], ["B", "8j", 0.2062, 0.34, 0.2586], ["B", "8j", 0.2128, 0.4007, 0.1162], ["C", "4i", 0.2934, 0, 0.661], ["C", "4i", 0.3087, 0, 0.4562], ["O", "4i", 0.3674, 0, 0.3756], ["N", "4i", 0.3639, 0, 0.5699], ["H", "4i", 0.0519, 0, 0.3051], ["H", "4i", 0.0822, 0, 0.9486], ["H", "4i", 0.2045, 0, 0.4382], ["H", "4i", 0.4621, 0, 0.5935], ["H", "4i", 0.4924, 0, 0.8155], ["H", "8j", 0.0932, 0.2723, 0.7991], ["H", "8j", 0.1198, 0.1653, 0.5533], ["H", "8j", 0.1491, 0.2365, 0.2847], ["H", "8j", 0.1629, 0.3303, 0.032]], "relaxed_in": "r²SCAN+rVV10", "starting_structure": "a measured one from the Crystallography Open Database"}, "values": {"electron_mass_mₑ": 5.4, "electron_masses_by_direction_mₑ": {"along b": 3.7, "at 8° from a": 4.5, "at 8° from the normal to the ab plane": 16}, "electron_density_of_states_mass_mₑ": 4.2, "effective_density_of_conduction_states_at_300_K_per_cm3": 2.2e+20, "conduction_bottom_at": "zone-boundary point k = (1, 0, 0)", "distance_to_the_next_conduction_band_eV": 0.34, "hole_mass_mₑ": 23, "hole_masses_by_direction_mₑ": {"at 12° from a": 15, "along b": 20, "at 12° from the normal to the ab plane": "over 50"}, "hole_density_of_states_mass_mₑ": 12, "effective_density_of_valence_states_at_300_K_per_cm3": 1e+21, "valence_top_at": "zone-boundary point k = (1, 0, −0.5)", "distance_to_the_next_valence_band_eV": 0.04}, "ground_state": {"method": "r²SCAN+rVV10", "program": "dft", "energy_above_hull_meV_per_atom": 202, "magnetic_order": "none"}, "notes_on_the_results": {"notes": ["The valence band comes within 0.02 eV of its top at the zone-boundary point k = (1, 0, 0) too.", "Holes, whose edge lies at the zone-boundary point k = (1, 0, −0.5): 15.2 mₑ at 12° from a, 20.3 along b and 64 at 12° from the normal to the ab plane, with a harmonic mean of 23.0. Their band comes within 0.02 eV of that edge at the zone-boundary point k = (1, 0, 0), where the gap counts as direct. Their density-of-states mass, with all bands and valleys, is 11.9 mₑ. At the edge's own wavevector, the next band lies 0.07 eV lower. Among the states within 0.1 eV of the edge, that vertical distance falls to about 0.04 eV."], "on_the_method": {"known_error": "We have no test on bands as narrow as its electrons' and holes', whose masses depend strongly on the functional, and whose real carriers often hop as small polarons."}}, "run_times": {"this_property": ["r²SCAN+rVV10 single point with band energies, 5 runs (58 atoms, 18 k-points): from 7 s (bands at 1 k-point) to 54 s (bands at 320 k-points) on 16 vCPUs (AMD EPYC), summing to 3.0 min.", "BoltzTraP2, band interpolation and Boltzmann transport (58 atoms, 5 bands, 228 irreducible k-points): 3 s on 4 vCPUs (AMD EPYC).", "Together these used 48 vCPU-minutes."]}}